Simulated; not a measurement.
{"formula": "In2Se2S", "space_group": "I4_1md", "property": "point defect", "of": {"defect": "Mg on In's site"}, "method": {"name": "r²SCAN+rVV10 supercell at one k-point, searched from several starting structures in PBEsol, corrected for its size, and set against HSE06's band edges", "program": "VASP 6.6.1, with our DFT code for the band edges and the permittivity, and pydefect 0.10.1 for the correction", "known_error": "Twenty-four acceptors' levels were 0.26 eV from measured ones on average, and mostly too deep, and localised holes were up to 0.8 eV too deep; formation energies were 0.5 eV off for Schottky and Frenkel pairs, nearly all in halides, and a like calculation of neutral oxygen vacancies was 0.8 eV off."}, "notes": ["Charges from +1 to −1 were calculated, in a supercell of 50 atoms whose images lie 12.0 Å apart. There, at one mean-value k-point, away from Γ, VASP relaxed ten defect structures with PBEsol, and then, with r²SCAN+rVV10, the best at each charge that the defect held. A relaxation stops, often at its first step in the second functional, once it is predicted to gain under 4 meV more in the first or 8 meV in the second, and that gain is counted. One that runs out of steps may have up to 50 meV left. The size correction (after Kumagai and Oba) uses a static permittivity of 7.1 to 8.3 by axis.", "Only the nearest neighbours are listed, so longer bonds may be left out.", "The remaining notes are on the crystal's structure and ground state.", "The gap in r²SCAN+rVV10 is typically 20 to 30% too narrow, by our tests."], "caution": "Some of these results are doubtful; see the notes after them.", "structure": {"cell": {"a": 7.421, "c": 11.952}, "sites": [["In", "8b", 0, 0.2388, 0], ["Se", "8b", 0, 0.24, 0.2171], ["S", "4a", 0, 0, 0.6297]], "relaxed_in": "r²SCAN+rVV10", "starting_structure": "a calculated one from the Alexandria database"}, "values": {"host_band_gap_eV": 2.35, "stable_charges": [0, -1], "further_charges_may_be_stable": true, "transition_levels": [{"charges": "0/-1", "above_valence_band_eV": 0.74, "below_conduction_band_eV": 1.61, "kind": "hole localised at the defect"}], "formation_energy_with_fermi_level_at_valence_band_top_eV": {"+1": 1.69, "0": 1.39, "-1": 2.13}, "formation_energy_with_fermi_level_in_mid_gap_eV": 0.96, "growth_for_these_energies": {"favours_the_defect": "most", "chemical_potentials_from_elements_at_0_K_eV": {"Mg": -3.36, "In": -1.69}, "in_equilibrium_with": ["the phases into which the crystal would decompose, in its place", "elemental Se", "solid In₂S₃ from the Materials Project", "solid In₂Se₃ (structure by analogy)", "solid MgIn₂S₄ from the Materials Project"]}, "unpaired_electrons": {"0": 1, "-1": 0}, "capture_of_a_carrier": {"charge_before": 0, "captures": "electron", "zero_phonon_line_eV": 1.61, "relaxation_energy_eV": 0.84, "mean_phonon_energy_meV": 19, "huang_rhys_factor": 42.9, "classical_barrier_to_nonradiative_capture_eV": 0.18, "emission_peak_if_radiative_eV": 0.78, "emission_width_at_300_K_eV": 0.5}}, "ground_state": {"method": "r²SCAN+rVV10", "program": "our DFT code", "energy_above_hull_meV_per_atom": 86, "magnetic_order": "none"}, "notes_on_the_results": {"notes": ["Aligned by the mean electrostatic potential, HSE06's valence-band top lies 0.29 eV below r²SCAN+rVV10's, and its conduction-band bottom 0.24 eV above r²SCAN+rVV10's, whose gap is 1.83 eV with the supercell's settings. Unless it is said below, a deep level stays put while those edges move, so its depth changes by that edge's shift.", "At the level (0/−1) the hole is localised on a pair of Se that were 3.86 Å apart. Its energy is taken from the orbital that it empties, in the distorted cell with that orbital filled, since r²SCAN would spread it out, and moves with the valence-band top from r²SCAN to HSE06. It isn't known whether the defect can turn positive, since no starting structure put a second hole into the first one's distortion.", "At a charge of −1, it has 1 S at 2.36 Å and 3 Se at 2.57 to 2.64 Å, where In had 1 S at 2.41 Å and 3 Se at 2.60 to 2.65 Å. At a charge of 0 the defect has the localised hole. It is shared by two Se, which close from 3.86 to 3.30 Å and hold 42% of its orbital each.", "At a charge of +1 it or the atoms near it can rearrange, but the best such structure that was found misses being stable by 0.30 eV where it comes nearest: it has 1 S at 2.48 Å and 3 Se at 2.52 to 2.63 Å, where In had 1 S at 2.41 Å and 3 Se at 2.60 to 2.65 Å, and lies 0.4 Å off the site, and one In atom has moved 1.7 Å towards the defect's site, and two S have formed a bond of 2.09 Å.", "These energies put the crystal 86 meV per atom above its competing phases of other formulas, so it is taken as level with them, which narrows the chemical potentials' range or fixes them.", "At a charge of 0 the defect can capture an electron from the conduction-band bottom, which frees 1.61 eV. The atoms then move, by 7.1 amu^½ Å in mass-weighted distance, and give 0.84 eV to phonons, so the emission peaks at 0.78 eV. Of that relaxation, 0.13 eV is the correction for the cell's size, mostly for the ions' polarisation beyond it. The motion and its forces are only those within the cell. By the forces that set off that motion, the phonons' mean energy is 19 meV, and so the Huang–Rhys factor is 43. That makes the band 0.30 eV wide at half its height in the cold, and 0.50 eV at 300 K. The two states' parabolas cross 0.18 eV up, which is the classical barrier to capture without light. Any error in HSE06's gap passes into these energies. Stiff modes rule the phonons' mean energy, so the Huang–Rhys factor is a lower bound. In our tests in GaN, this method's emission peaks were 0.15 to 0.9 eV too low.", "With the Fermi level less than 0.22 eV below the conduction-band bottom its energy is below zero, so it would form until it had pushed the Fermi level back. No growth is in equilibrium with so unstable a crystal. Its own atoms' chemical potentials are on average 0.09 eV higher than those that are used, and one element's may be many times that, which would shift the formation energies, but not the levels."]}, "run_times": {"this_property": ["Our DFT code, r²SCAN single point, 2 runs (10 atoms): 5 s (3×3×3 k-mesh) and 13 s (5×5×5 k-mesh) on 4 vCPUs (Intel Xeon).", "Our DFT code, r²SCAN single point with band energies, 4 runs (10 atoms): from 9 s (3×3×3 k-mesh, bands at 8 k-points) to 32 s (3×3×3 k-mesh, bands at 42 k-points) on 4 vCPUs (Intel Xeon), summing to 72 s.", "Our DFT code, HSE06 single point with band energies (10 atoms, 3×3×3 k-mesh, bands at 2 k-points): 61 s on 16 vCPUs (AMD EPYC).", "Our DFT code, r²SCAN DFPT Γ-point phonons, permittivity and Born charges with their ground state (10 atoms, 75 k-points, further k-points of its own for the field's response): 85 s on 4 vCPUs (AMD EPYC 9R45).", "pydefect, finite-size charge corrections, 17 runs: 2 to 4 s each on 4 vCPUs, summing to 43 s.", "Its runs, timed or not, include those on the perfect crystal, and any on an element, but not those behind its hull of competing phases."]}}